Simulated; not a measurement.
{"formula": "Ca2FePt3Ge4", "space_group": "P-4m2", "property": "relaxed structure and formation energy", "method": {"name": "r²SCAN", "program": "our DFT code", "known_error": "On magnetic metals in our tests, it missed measured formation enthalpies by 0.08 eV per atom and volumes by 2% on average. Its competing phases and elements may have used any of our builds. Put on one zero, their energies agreed within 0.13 meV per atom in nine of ten, but about one magnetic run in fifty ended in another state."}, "notes": ["A learned potential took the relaxation's first steps, and DFT finished it. No distortion of lower symmetry was looked for, except any that an order of spins or orbitals brings, so the crystal may be unstable against one.", "The values with spin–orbit coupling rest on a further run, with no atom moved and the spins started along c. All the others leave it out. In our tests on six compounds, our DFT code and VASP differed by 0.01 eV per atom on average in the coupling's effect on the formation energy.", "The hull is built from a list of measured and predicted phases of these elements, in the same method. Most of those were relaxed by a learned potential and then loosely by DFT, which in a few left the potential's cell as it was.", "In our tests the cohesive energies of 22 transition metals missed by 0.4 eV per atom on average, and a compound carries its elements' errors in proportion.", "The states at the Fermi level are averaged over about 0.1 eV.", "A label such as Pt1 counts that element's sites, in the structure's order.", "Our list of phases has no other structure of this formula, so none was compared.", "r²SCAN puts the magnetic metals Cr, Fe and Co too low in energy beside many of their compounds, so one that has been made can seem unstable, most of all where that element is among its competing phases. In our tests, the formation energies of CoSb, Co₂P, Zr₂Co, HfCo₂, FeGe, FeSi and Cr₃Si lay about 0.1 to 0.2 eV per atom above measured ones, but those of Pt's alloys with Cr or Fe (CrPt₃, FePt, FePt₃ and Fe₃Pt) lay about as far below.", "r²SCAN can give a metal moments that are too large, or that the real one lacks, and can choose the wrong order."], "values": {"formation_energy_eV_per_atom": -0.704, "energy_above_hull_meV_per_atom": 38, "cohesive_energy_eV_per_atom": 4.84, "band_gap_eV": 0.0, "states_at_fermi_level_per_eV_per_atom": 0.4, "unenhanced_sommerfeld_coefficient_mJ_per_K2_per_mol_of_atoms": 0.95, "density_g_per_cm3": 9.09, "volume_Å3_per_atom": 18.48, "magnetic_order": "antiferromagnetic", "kind_of_order_is_decided_in_this_method": true, "net_moment_μB_per_formula_unit": 0.0, "formation_energy_with_spin_orbit_eV_per_atom": -0.693, "band_gap_with_spin_orbit_eV": 0.0, "states_at_fermi_level_with_spin_orbit_per_eV_per_atom": 0.39, "dimensions_of_bonding": 3, "is_polar": false, "nearest_neighbours_Å": {"Fe–Ge": 2.5, "Pt–Ge": 2.5, "Ca–Ge": 3.22}, "neighbours": {"Ca": "8 Ge (4 at 3.22 and 4 at 3.37 Å), 6 Pt (4 at 3.24 and 2 at 3.33 Å) and 2 Fe at 3.33 Å [1 more Ge at 3.93 Å]", "Fe": "4 Ge at 2.50 Å, 4 Pt at 2.98 Å and 4 Ca at 3.33 Å", "Pt1": "4 Ge at 2.50 Å, 4 Fe at 2.98 Å and 4 Ca at 3.33 Å", "Pt2": "5 Ge at 2.50 Å and 4 Ca at 3.24 Å", "Ge1 and Ge2": "4 Pt at 2.50 Å, 4 Ge at 2.98 Å and 4 Ca at 3.37 Å [distorted cuboctahedron]", "Ge3": "3 Pt at 2.50 Å, 2 Fe at 2.50 Å and 4 Ca at 3.22 Å"}, "lowest_mixture_of_other_formulas": [{"formula": "CaPt2Ge2", "space_group": "P2_1/c", "share_of_atoms": 0.5, "formation_energy_eV_per_atom": -0.848, "structure_is_from": "OQMD"}, {"formula": "CaPtGe2", "space_group": "Immm", "share_of_atoms": 0.356, "formation_energy_eV_per_atom": -0.787, "structure_is_from": "the Materials Project"}, {"formula": "Fe9Ge", "space_group": "C2/m", "share_of_atoms": 0.111, "formation_energy_eV_per_atom": -0.05, "structure_is_by_analogy": true}, {"formula": "CaPtGe", "space_group": "Pnma", "share_of_atoms": 0.033, "formation_energy_eV_per_atom": -0.979, "structure_is_from": "the Materials Project"}], "energy_above_that_mixture_meV_per_atom": 38}, "structure": {"cell": {"a": 4.214, "c": 10.408}, "sites": [["Ca", "2g", 0, 0.5, 0.2478], ["Fe", "1a", 0, 0, 0], ["Pt", "1b", 0.5, 0.5, 0], ["Pt", "2g", 0, 0.5, 0.63], ["Ge", "1c", 0.5, 0.5, 0.5], ["Ge", "1d", 0, 0, 0.5], ["Ge", "2g", 0, 0.5, 0.8702]], "relaxed_in": "r²SCAN", "before_relaxation": {"source": "a calculated one from the Alexandria database", "space_group": "P-4m2", "cell": {"a": 4.176, "c": 10.627}, "sites": [["Ca", "2g", 0, 0.5, 0.2455], ["Fe", "1a", 0, 0, 0], ["Pt", "1b", 0.5, 0.5, 0], ["Pt", "2g", 0, 0.5, 0.6374], ["Ge", "1c", 0.5, 0.5, 0.5], ["Ge", "1d", 0, 0, 0.5], ["Ge", "2g", 0, 0.5, 0.8742]]}}, "notes_on_the_results": {"notes": ["The formation energy is relative to fcc Ca, ferromagnetic bcc Fe, fcc Pt and diamond Ge."]}, "run_times": {"relaxation_and_ground_state": ["The learned potential PET-OMat, first guess at the structure, which DFT may not use (10 atoms): 7 s on 4 vCPUs (Intel Xeon).", "Our DFT code, r²SCAN single point, 4 runs (10 atoms): from 16 s (64 k-points, spin-polarised) to 45 s (324 k-points, spin-polarised, light settings) on 4 vCPUs (AMD EPYC), summing to 1.8 min.", "Our DFT code, r²SCAN single point, 9 runs (spin-polarised): from 18 s (20 atoms, 128 k-points, light settings) to 93 s (40 atoms, 144 k-points) on 16 vCPUs (AMD EPYC), summing to 5.7 min.", "Our DFT code, r²SCAN relaxation, 3 runs (spin-polarised): from 26 s (10 atoms, 200 k-points, 6 steps) to 83 s (40 atoms, 49 k-points, 5 steps) on 16 vCPUs (AMD EPYC), summing to 2.5 min.", "Our DFT code, r²SCAN single point with band energies (20 atoms, 288 k-points, bands at 72 k-points, spin-polarised): 76 s on 16 vCPUs (AMD EPYC).", "Our DFT code, r²SCAN single point with density of states (20 atoms, 75 k-points, 600-point k-mesh for the density of states, spin-polarised): 56 s on 16 vCPUs (AMD EPYC).", "Our DFT code, r²SCAN+SOC single point with density of states (20 atoms, 75 k-points, 600-point k-mesh for the density of states): 93 s on 16 vCPUs (AMD EPYC).", "Together these used 3.3 vCPU-hours."]}}